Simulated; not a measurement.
{"formula": "NbVPt2", "space_group": "P4/mmm", "property": "vacancy", "of": {"defect": "Pt vacancy", "charge": 0}, "method": {"name": "r²SCAN supercell, relaxed in a fixed cell", "program": "dft", "known_error": "In 25 pure metals the vacancy's energy was 0.3 eV from the measured one on average and up to 1.1 eV off; no alloy or metallic compound was checked, and of magnetic compounds only two oxides, whose O vacancies were 0.3 and 0.9 eV too high."}, "notes": ["The values leave out spin–orbit coupling."], "structure": {"cell": {"a": 3.872, "c": 4.029}, "sites": [["Nb", "1a", 0, 0, 0], ["V", "1c", 0.5, 0.5, 0], ["Pt", "2e", 0, 0.5, 0.5]], "relaxed_in": "r²SCAN", "starting_structure": "a calculated one from the Alexandria database"}, "values": {"formation_energy_with_its_atom_put_in_its_element_eV": null, "element_as": null, "change_of_net_moment_muB": null}, "ground_state": {"method": "r²SCAN", "program": "dft", "energy_above_hull_meV_per_atom": 42, "magnetic_order": "none"}, "notes_on_the_results": {"notes": ["Its energy isn't settled. It changes the moments of atoms over 5.5 Å away by up to 1.0 μB, so either its own holes or electrons have settled far from it, or the whole supercell has turned magnetic. In a supercell of 48 atoms that repeats every 9.5 Å, the calculation gave 3.42 eV for the vacancy, against fcc Pt (space group Fm-3m). The cell's net moment changed by 4.87 μB. A lone vacancy's energy in this crystal may be very different, so nothing here counts as a value. A learned potential (PET-OMat) gave DFT its first guess."]}, "run_times": {"this_property": ["The learned potential PET-OMat, relaxations of a supercell with a vacancy (47 atoms, 1 defect position): 28 s on 16 vCPUs (Intel Xeon).", "r²SCAN relaxation in a fixed cell, 3 runs (3×3×3 k-mesh, 4 steps): from 39 s (47 atoms) to 1.7 min (47 atoms, spin-polarised) on 16 vCPUs, summing to 3.1 min.", "r²SCAN single point, 4 runs (47 atoms, spin-polarised): from 78 s (3×3×3 k-mesh) to 6.7 min (216 k-points) on 16 vCPUs (AMD EPYC), summing to 12 min.", "r²SCAN single point, 2 runs (4 atoms): 7 s (324 k-points) and 36 s (2,592 k-points) on 4 vCPUs (Intel Xeon).", "Together these used 4.3 vCPU-hours.", "Its runs, timed or not, include those on the perfect crystal, but not any shared ones behind its element's energy."]}}